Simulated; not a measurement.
{"formula": "Cs2NaLiTe2", "space_group": "P-4m2", "property": "refractive index and optical absorption", "method": {"name": "r²SCAN+rVV10 by independent particles, moved to HSE06's gap, without excitons, local fields, phonons or spin–orbit coupling", "program": "dft", "known_error": "In our tests on 54 crystals with direct gaps over 1.2 eV, it missed the refractive index measured below the gap by 3% on average, while Abbe numbers were about a quarter too high, and absorption near the edge was often only half the measured."}, "notes": ["If p, d or f levels of Te form a band edge, spin–orbit coupling mixes them, which can brighten a weak or forbidden transition, though not one that parity forbids, and can shrink the spread between polarisations.", "The onsets share the error of HSE06's gap. In our tests on 150 semiconductors to which it gave 1 to 4 eV, HSE06 missed the measured gap by 0.3 eV on average, and was up to about 1 eV too narrow in ionic ones.", "The remaining notes are on the crystal's structure and ground state.", "The gap in r²SCAN+rVV10 is typically 20 to 30% too narrow, by our tests.", "With spin–orbit coupling a gap in r²SCAN+rVV10 is usually too narrow, so it needn't be nearer the real one than the gap without."], "caution": "Some of these results are doubtful; see the notes after them.", "structure": {"cell": {"a": 5.172, "c": 8.36}, "sites": [["Cs", "2g", 0, 0.5, 0.343], ["Na", "1a", 0, 0, 0], ["Li", "1b", 0.5, 0.5, 0], ["Te", "2g", 0, 0.5, 0.8107]], "relaxed_in": "r²SCAN+rVV10", "starting_structure": "a calculated one from the Open Quantum Materials Database"}, "values": {"refractive_index_at_long_wavelengths": 2.09, "electronic_permittivity": 4.35, "refractive_index_at_589_nm": 2.22, "refractive_index_at_589_nm_by_polarisation": {"across c": 2.22, "along c": 2.21}, "birefringence_at_long_wavelengths": 0.003, "birefringence_at_589_nm": 0.009, "abbe_number": 11, "onset_of_direct_absorption_at_1_per_μm_eV": 3.14, "onset_above_band_gap_eV": 0.11, "onset_of_direct_absorption_at_10_per_μm_eV": 3.73, "direct_absorption_at_589_nm_per_μm": 0, "efficiency_of_an_ideal_solar_cell_0.5_μm_thick_by_direct_absorption_percent": 3.0}, "ground_state": {"method": "r²SCAN+rVV10", "program": "dft", "energy_above_hull_meV_per_atom": 16, "magnetic_order": "none"}, "notes_on_the_results": {"notes": ["Every transition is moved up by 0.34 eV, which makes the least direct gap 3.12 eV, as in HSE06. The band gap in HSE06 is 3.03 eV, and without phonons nothing is absorbed between the two.", "The transition across r²SCAN+rVV10's least direct gap, at Γ, is weak: its Kane energy 2|p|²/m is 0.98 eV, as a mean over polarisations (1.5 across c and 0.00 along c). That is summed over the 2 transitions within about 0.03 eV of the lowest. The first transition at that point whose mean Kane energy is 1 eV or more lies 0.05 eV higher.", "Some polarisation reaches 1 per μm at 3.13 eV, and at 3.35 eV all of them do, a spread of 0.21 eV. By axis, it is first reached at 3.13 eV across c and 3.35 eV along c.", "Up to 10 eV, the mean ε₂, smoothed by 0.1 eV, has peaks of 6.3 at 4.5 eV and 9.7 at 5.4 eV.", "Sunlight (AM1.5G) offers 1.7 mA/cm² above the band gap of 3.03 eV, of which a film 500 nm thick on a mirror, with no reflection at its front, absorbs 1.2 by direct transitions. With only the radiative loss of a perfect absorber with that gap, a film's efficiency would be 3.0%.", "Spin–orbit coupling, which is left out, narrows the least direct gap by 0.26 eV, and may move the onsets by as much."]}, "run_times": {"this_property": ["HSE06 single point with band energies (6 atoms, 75 k-points, bands at 4 k-points): 24 s on 16 vCPUs (Intel Xeon).", "r²SCAN+rVV10 single point with independent-particle optics (6 atoms, 72 k-points, 70 bands, k·p interpolation between the k-points): 51 s on 4 vCPUs (Intel Xeon).", "r²SCAN+rVV10 single point with independent-particle optics (6 atoms, 72 k-points, 1 k-point for the optics, 16 empty bands): 30 s on 4 vCPUs (Intel Xeon).", "Together these used 12 vCPU-minutes."]}}